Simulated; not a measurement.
{"property": "formation energy and charge levels of a defect in a 2D semiconductor or insulator", "host": "monolayer PdSe₂ (pentagonal)", "formula": "PdSe2", "defect": "an adatom of Au", "symbol": "Au_ad", "series": ["Adatoms on monolayer PdSe₂, with what is put in changing", "Monolayers with Au as an adatom, with the host changing"], "method": "Plane-wave PAW DFT in our DFT code, on a free-standing monolayer that repeats only in its plane, with no symmetry and no vibrations. r²SCAN+rVV10 made 113 rough relaxations in a cell of 48 sites at one k-point, from different sites, remade bonds, random moves and net spins, and from the lowest neutral shapes among 120 relaxations in the learned potential PET-MAD and in another. r²SCAN+rVV10 relaxed the lowest few at each charge in the main cell of 72 sites at Γ, and HSE06, which has no dispersion here, relaxed the lowest few of those, and each charge's shape at the next. r²SCAN+rVV10 also tried HSE06's lowest. rev-vdW-DF2 relaxed only r²SCAN+rVV10's lowest, or failing that HSE06's. Each of these three functionals has its own lattice, which is held. Forces were brought under 0.025 eV/Å. The charges from −2 to +2 were tried. The screened hybrid is a single point on HSE06's structure. It is r²SCAN with a share of exact exchange that follows the sheet's calculated screening, from 7% at short range to 100% at long range. Spin–orbit coupling is only in the values that name it, which are single points with any moment along the normal. Each listed charge's lowest state in the main cell was tested by our DFT code's search for lower electronic states. A charged cell is corrected to a lone defect by our own form of the dielectric-slab correction (after Komsa and others, Phys. Rev. X 4, 031044), with r²SCAN+rVV10's static polarisabilities and the far atoms' potentials.", "lab_check_and_known_error": "This kind missed its lab check for levels, sites and ionisation energies, and passed it for the type of doping. The levels were measured by tunnelling in Mo and W dichalcogenides on substrates, while these sheets are free, and are themselves uncertain by 0.1 to 0.35 eV. With spin–orbit shifts added, HSE06's one-electron levels missed 21 measured depths by 0.30 eV on average (14% of the gap, against a mark of 10%), mostly by being shallower, and ordered 87% of clearly different pairs rightly. Its charge transition levels missed 12 by 0.29 eV (15%), the screened hybrid's by 0.27 (14%), and both ordered only 55% rightly. HSE06 had the measured type of doping in 24 of 26 cases, and the site, shape or spin in 10 of 14, some of them measured on thicker crystals, and two hosts' ionisation energies missed by 3% on average. Before doubtful measurements were set aside those were 25 of 29, 10 of 15 and, for three hosts, 6%. No formation energy was checked against a measurement. In r²SCAN+rVV10, and mostly in Mo and W dichalcogenides, a cell about twice as large moved formation energies and levels by 0.02 eV on average (under 1% of the mean energy or gap), though a shallow carrier's can move by 0.2. In that functional VASP repeated 49 formation energies to 0.02 eV on average (0.7% of their mean size), and 99 levels to under 0.01 eV (0.3% of the gap). In 59 cases from across this kind, a search with three times the starts found an HSE06 state that was over 0.1 eV lower (4% of a typical gap) at 10 of 195 charges, by up to 0.85 eV, though at none in a Mo or W dichalcogenide.", "definitions": "A defect counts as named while its guests stay near their sites and no other atom leaves its own by most of a bond. Other defects of the same atoms, such as swaps, weren't searched in full. Charge transition levels are thermodynamic, between the lowest shapes and spins found at each charge, and include the weakly screened energy of charging a sheet in vacuum. Of the band gaps, only the screened hybrid's and G₀W₀'s have that energy too, so a level just beyond another method's edge (a negative depth) can be inside a free sheet's gap. The screened hybrid's depths can be a few tenths of an eV too large, as its gap is mostly wider than G₀W₀'s and lacks spin–orbit coupling. A substrate or a dielectric would narrow the gap, and make donors and acceptors shallower. A carrier spreads over the cell if its mean weight on the outer half of the atoms is over 60% of that on all. A charge that is only such a carrier isn't counted, and a method that doesn't hold a charge has no value for its levels. A defect that is positive at mid-gap acts as a donor, and one that is negative as an acceptor, while a neutral one may still be a deep trap. There two charges are given where a level lies within 0.1 eV, and a neutral defect's spread carrier counts as given up. The screening length is 2π times the in-plane polarisability. One-electron levels are Kohn–Sham eigenvalues above that method's valence band, aligned by the far atoms with no charge correction. They're among the ten bands on either side of the last filled one, less those that spread over the cell. Without spin or spin–orbit coupling each holds two electrons. HSE06's solid reservoirs have r²SCAN+rVV10's cells, which are scaled to its own minimum unless they hold layers, chains or molecules. In a limit that is rich in one of the host's elements, the monolayer sets the other's, and no further compound is considered. A method in which the monolayer is unstable against its elements has no such limits. Heights count from the bent sheet, and nearest atoms are in Å from the defect's middle, with z along the normal. Moments are Hirshfeld's. A small v is a vacancy.", "notes": ["HSE06 suits metals poorly, so its formation energies that rest on metallic Pd are less sure, though the levels don't rest on that. In HSE06, r²SCAN+rVV10 and rev-vdW-DF2 that metal has a cohesion of about 3.0, 4.4 and 4.0 eV an atom.", "Au_ad(-1) bends or strains the whole cell, so its energy depends on the cell's size.", "At the charge +2, r²SCAN+rVV10 didn't hold a further hole at the defect.", "In r²SCAN+rVV10 the level to the charge -2 lies well inside the conduction band, and isn't listed."], "host_values": {"lattice_constants_Å": {"HSE06": [5.681, 5.846], "r²SCAN+rVV10": [5.642, 5.846], "rev-vdW-DF2": [5.678, 5.882]}, "bonds_in_HSE06_Å": {"Se–Se": [2.37], "Pd–Se": [2.43, 2.44]}, "band_gap_eV": {"HSE06": 2.21, "screened hybrid": 2.8, "r²SCAN+rVV10": 1.61, "rev-vdW-DF2": 1.39, "r²SCAN+rVV10 with spin–orbit coupling": 1.6, "G₀W₀ from r²SCAN, on HSE06's structure": 2.54}, "valence_band_from_the_vacuum_eV": {"HSE06": -5.97, "screened hybrid": -6.3, "r²SCAN+rVV10": -5.61, "rev-vdW-DF2": -5.6, "r²SCAN+rVV10 with spin–orbit coupling": -5.61}, "static_screening_length_in_r²SCAN+rVV10_Å": 28.5, "formation_energy_eV_per_formula_unit": {"HSE06": -1.3, "r²SCAN+rVV10": -0.51, "rev-vdW-DF2": -0.38}}, "states": [{"charge": 1, "method": "HSE06", "net_spin_μB": 0, "structure": "One Au lies 1.15 Å beyond the sheet's outer plane of atoms, with 3 Se at 2.57, 2.62 and 3.03 Å and 2 Pd at 2.87 and 3.04 Å. The sheet bends by 0.5 Å across the cell.", "Bader_charges_e": ["Au +0.18"], "charge_correction_eV": 0.68, "nearest_atoms": ["Au 0.00 0.00 1.58", "Se -1.69 -1.58 0.47", "Se 2.09 1.12 0.45", "Pd 1.61 -1.08 -0.54", "Se -0.66 -0.36 -1.36", "Pd -1.21 1.91 -0.46"], "next_states_found": [{"higher_by_eV": {"HSE06": 0.62}, "net_spin_μB": 0, "structure": "One Se lies 0.91 Å outwards and 0.57 Å sideways from a site of Se, with 1 Au at 2.37 Å and 2 Pd at 2.48 and 2.50 Å. One Se lies 0.90 Å outwards and 0.56 Å sideways from a site of Se, with 1 Au at 2.37 Å and 2 Pd at 2.48 and 2.50 Å. One Au lies 0.73 Å inwards and 0.93 Å sideways from a site of Se, with 4 Se at 2.37 (×2) and 3.04 (×2) Å and 4 Pd at 2.83 (×2) and 3.09 (×2) Å. Those two sites are 2.37 Å apart. The sheet bends by 0.7 Å across the cell."}, {"higher_by_eV": {"HSE06": 0.81}, "net_spin_μB": 2, "structure": "One Se lies 1.08 Å outwards and 0.66 Å sideways from a site of Se, with 1 Au at 2.39 Å and 2 Pd at 2.50 and 2.55 Å. From it, that site's other neighbours are 1 Se at 4.75 Å. One Au lies 0.58 Å inwards and 0.85 Å sideways from a site of Se, with 3 Se at 2.37, 2.39 and 3.06 Å and 4 Pd at 2.79, 2.84, 2.89 and 3.16 Å. The sheet bends by 0.6 Å across the cell."}]}, {"charge": 0, "method": "HSE06", "net_spin_μB": 1, "structure": "One Se lies 0.94 Å outwards and 0.54 Å sideways from a site of Se, with 1 Au at 2.38 Å and 2 Pd at 2.51 Å. One Se lies 0.95 Å outwards and 0.55 Å sideways from a site of Se, with 1 Au at 2.38 Å and 2 Pd at 2.51 Å. One Au lies 0.73 Å inwards and 0.93 Å sideways from a site of Se, with 4 Se at 2.38 (×2) and 3.04 (×2) Å and 4 Pd at 2.87 (×2) and 3.06 (×2) Å. Those two sites are 2.37 Å apart. The sheet bends by 0.6 Å across the cell.", "largest_moments_μB": ["Se 0.22", "Se 0.22", "Au 0.17", "Se 0.09", "Se 0.09", "Pd 0.05", "Pd 0.05"], "Bader_charges_e": ["Se -0.19", "Se -0.19", "Au +0.03"], "nearest_atoms": ["Se 1.05 -1.02 1.87", "Se -1.06 1.02 -1.88", "Au 0.00 0.00 -0.01", "Pd 2.85 -0.06 0.37", "Pd -2.84 0.06 -0.38", "Pd 0.15 -3.00 0.62", "Pd -0.14 2.99 -0.63", "Se -1.99 -2.24 -0.54", "Se 2.00 2.24 0.53", "Se -2.34 3.77 -1.27", "Se 2.34 -3.77 1.27", "Se -3.43 2.32 0.27", "Se 3.44 -2.32 -0.27"], "next_states_found": [{"higher_by_eV": {"HSE06": 0.3}, "net_spin_μB": 1, "structure": "One Au lies 1.92 Å beyond the sheet's outer plane of atoms, bridging two atoms, with 2 Se at 2.59 and 2.75 Å and 1 Pd at 3.29 Å."}]}, {"charge": -1, "method": "HSE06", "net_spin_μB": 0, "structure": "One Se lies 0.96 Å outwards and 0.54 Å sideways from a site of Se, with 1 Au at 2.39 Å and 2 Pd at 2.52 and 2.54 Å. One Se lies 0.95 Å outwards and 0.53 Å sideways from a site of Se, with 1 Au at 2.39 Å and 2 Pd at 2.52 and 2.54 Å. One Au lies 0.74 Å inwards and 0.93 Å sideways from a site of Se, with 4 Se at 2.39 (×2) and 3.00 (×2) Å and 4 Pd at 2.94 (×2) and 3.05 (×2) Å. Those two sites are 2.37 Å apart. The sheet bends by 0.7 Å across the cell.", "Bader_charges_e": ["Se -0.29", "Se -0.29", "Au -0.03"], "charge_correction_eV": 0.71, "nearest_atoms": ["Se 1.09 -0.95 1.91", "Se -1.09 0.95 -1.89", "Au 0.00 0.00 0.01", "Pd -0.15 2.97 -0.68", "Pd 0.16 -2.97 0.69", "Pd 2.91 -0.06 0.40", "Pd -2.91 0.07 -0.39", "Se -1.97 -2.21 -0.50", "Se 1.97 2.21 0.52", "Se -2.34 3.75 -1.32", "Se 2.34 -3.76 1.33", "Se 3.45 -2.33 -0.22", "Se -3.45 2.33 0.22"]}], "lowest_neutral_shapes_of_the_search": [{"method": "r²SCAN+rVV10, roughly, in the small cell", "above_the_lowest_eV": 0.0, "net_spin_μB": 1, "structure": "One Se lies 0.97 Å outwards and 0.52 Å sideways from a site of Se, with 1 Au at 2.38 Å and 2 Pd at 2.51 and 2.55 Å. One Se lies 0.96 Å outwards and 0.51 Å sideways from a site of Se, with 1 Au at 2.39 Å and 2 Pd at 2.51 and 2.55 Å. One Au lies 0.75 Å inwards and 0.92 Å sideways from a site of Se, with 4 Se at 2.38 (×2) and 3.03 (×2) Å and 4 Pd at 2.82 (×2) and 3.08 (×2) Å. Those two sites are 2.39 Å apart. The sheet bends by 0.6 Å across the cell."}, {"method": "r²SCAN+rVV10, roughly, in the small cell", "above_the_lowest_eV": 0.29, "net_spin_μB": 1, "structure": "One Au lies 0.62 Å beyond the sheet's outer plane of atoms, in line with a site of Se on the sheet's far side along the normal, with 2 Se at 2.40 and 2.55 Å and 2 Pd at 2.77 and 2.87 Å. Of the host's atoms, these have drawn apart: Se–Se from 2.39 to 3.76 Å. The sheet bends by 0.5 Å across the cell."}, {"method": "r²SCAN+rVV10, roughly, in the small cell", "above_the_lowest_eV": 0.62, "net_spin_μB": 1, "structure": "One Au lies 1.28 Å beyond the sheet's outer plane of atoms, in a hollow, with 2 Se at 2.73 and 2.80 Å and 2 Pd at 2.89 and 2.95 Å. The sheet bends by 0.2 Å across the cell."}, {"method": "r²SCAN+rVV10, roughly, in the small cell", "above_the_lowest_eV": 0.62, "net_spin_μB": 1, "structure": "One Au lies 1.70 Å beyond the sheet's outer plane of atoms, with 2 Se at 2.60 and 2.69 Å and 1 Pd at 2.96 Å."}], "run_times": ["r²SCAN+rVV10 single point in our DFT code (48 atoms): 26 s on 4 vCPUs (AMD EPYC).", "r²SCAN+rVV10 rough relaxations of the search, up to eight in turn, in our DFT code, 19 runs (49 atoms): 119 to 4,182 s each on 4 vCPUs (AMD EPYC, Intel Xeon).", "relaxations with a learned potential, and not DFT (49 atoms): 13 s on one shared H100.", "relaxations with the learned potential PET-MAD, and not DFT (49 atoms): 167 s on 16 vCPUs (AMD EPYC).", "r²SCAN+rVV10 single point in our DFT code, 5 runs (72 to 73 atoms): 30 to 120 s each on 16 vCPUs (AMD EPYC).", "r²SCAN+rVV10 relaxation in our DFT code, 9 runs (73 atoms): 105 to 343 s each on 16 vCPUs (AMD EPYC, Intel Xeon).", "HSE06 single point in our DFT code (72 atoms): 16 s on one H200.", "HSE06 relaxation in our DFT code, 7 runs (73 atoms): 13 to 40 s each on one H200.", "HSE06 search for a lower electronic state in our DFT code, 3 runs (73 atoms): 29 to 43 s each on one H200.", "r²SCAN+rVV10 search for a lower electronic state in our DFT code, 4 runs (73 atoms): 198 to 663 s each on 16 vCPUs (AMD EPYC, Intel Xeon).", "screened hybrid single point in our DFT code (72 atoms): 26 s on one H200.", "screened hybrid single point with a search for a lower electronic state in our DFT code, 3 runs (73 atoms): 35 to 84 s each on one H200.", "rev-vdW-DF2 single point in our DFT code (72 atoms): 23 s on 16 vCPUs (AMD EPYC).", "rev-vdW-DF2 relaxation with a search for a lower electronic state in our DFT code, 3 runs (73 atoms): 54 to 143 s each on 16 vCPUs (AMD EPYC).", "r²SCAN+rVV10 spin–orbit single point in our DFT code (72 atoms): 11 s on one H200.", "r²SCAN+rVV10 spin–orbit single point with a search for a lower electronic state in our DFT code, 3 runs (73 atoms): 23 to 32 s each on one H200."]}